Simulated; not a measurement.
{"property": "hyperfine couplings of a paramagnetic defect, as ESR and ENDOR would see them", "host": "3C-SiC", "formula": "SiC", "defect": "Be on a site of Si", "symbol": "Be_Si", "charge": -1, "spin_S": "1/2", "method": "Every coupling is calculated by DFT, and not measured, in the plane-wave PAW program VASP 6.6.1 (a patched build), with the tensors as in Szász, Hornos, Marsman and Gali (Phys. Rev. B 88, 075202). Each is under its method's name: the screened hybrid HSE06; DD-PBE0, an unscreened hybrid with a share of 1/ε∞ = 0.153 of exact exchange (with ε∞ from r²SCAN in our DFT code); the meta-GGA r²SCAN; or the GGA PBEsol. With less exact exchange a trapped carrier tends to spread further. The cell has 216 sites, on r²SCAN's lattice from our DFT code, with the Γ point alone, a cutoff of 400 eV and the PAW files Be_sv, C and Si_GW. The starting structure and the spin came from an earlier search over sites, shapes and spins, in r²SCAN and HSE06 in our DFT code. HSE06 relaxed it at that spin, aiming at forces under 0.05 eV/Å. Each method was then made self-consistent at that one structure and spin, from HSE06's orbitals. The contact term includes VASP's perturbative term for the core's polarisation at C, which VASP finds with a GGA's potential in every method. It leaves out the frozen core's polarisation at Si. The calculation is scalar-relativistic, with no spin–orbit coupling, and so has no g shift and no orbital term. It has no vibrations either. Nuclear spins, moments and abundances are from EasySpin's table, after Stone (IAEA INDC(NDS)-0658 and 0650).", "lab_check": "For nuclei other than transition-metal guests' own, the method passed its check against 73 measured couplings of 45 centres: HSE06's median error in a coupling's size was 7%, with 65 within 30%. DD-PBE0's was 7%, r²SCAN's 10% and PBEsol's 19%. HSE06's median error in 16 measured quadrupole couplings' sizes was 8%, and 58 of 71 centres had the point group of their source's model. Signs weren't checked, and many of the measured values were read from abstracts or from others' tables. Another 8 measured centres have no finished calculation.", "known_error": "In tests in HSE06 on a few centres, the largest coupling of the atom with the most spin changed by up to 7% in a cell twice as large (5 centres, in SiC, AlN, Si₃N₄ and HfO₂), by up to 3% with a higher cutoff and finer grids (9 centres), and by under 1% when relaxed further (10). In the first two of those tests, weaker couplings changed by up to 11% and 6%. All of those were at the Γ point. For five more centres in smaller cells of InGaZnO₄, In₂O₃ and ZnO, three of them at a mean-value point, the higher cutoff and finer grids changed none by over 4%. In narrower gaps the spin reaches further, and the errors are larger: for Se⁺ in Si, in PBEsol, 512 sites on a mesh changed the nearest Si's coupling by about 20%, and a weaker one by over a factor of two. Each PAW file was tested on a few small radicals or free ions, against all-electron X2C in PySCF in the same functional, with the coupling's operator by our own code. Each isotope below has VASP's error in a for the worst test with s-like spin, and for the worst with pure p or d spin, whose a comes from polarisation alone, where there was such a test. Those errors are percentages of the all-electron HSE06 value, and a positive one lies on the side away from zero. With p or d spin, much of r²SCAN's and PBEsol's difference from HSE06 in a is this error in the core's treatment, so b and the atoms' spins compare the functionals more fairly. The field gradients weren't tested in that way. Quadrupole couplings of B, Zn, Ga, Ge and In may be somewhat off. Searching 61 defects again, with three times the random moves, found a lower state at 7 of their 183 stable charges (4%).", "definitions": "Couplings are for H = S·A·I, with the state's whole spin S, and include the sign of the isotope's magnetic moment. The isotropic part a is the contact term. The axial part b is half of the dipolar principal value of largest size, so an axial tensor has a + 2b along its axis and a − b across it. At g = 2, 28.0 MHz splits a line by 1 mT. Vzz is the electric field gradient's principal value of largest size, and η is |Vxx − Vyy|/|Vzz|. In the methods other than HSE06, b and Vzz are from the principal values whose axes lie nearest to HSE06's. An atom's spin is the net spin, in electrons, of all the space that is nearer to it than to any other atom, so a vacancy's is shared among its neighbours. The parts by angular momentum are those within its PAW sphere, which misses much of a diffuse orbital and can take in some of a neighbour's. Places are in Å from the defect's middle. They and the axes are in the Cartesian frame of the primitive cell below. A small v is a vacancy.", "notes": ["The quadrupole coupling of Be may be somewhat too large, through its PAW file.", "In r²SCAN the a of Be is a little rough. ", "No mesh was run in this host to show the one k-point's error. In most centres in 4H-SiC a mesh moves some shell's coupling by over a tenth in PBEsol, so some here are probably as rough."], "structure_in_HSE06": {"in_words": "One Be lies on a 4-fold site of Si, with 4 C at 1.82 to 2.30 Å.", "atoms_as_element_x_y_z_spin": ["Be 0.00 0.00 0.00 0.05", "C -0.95 -0.95 1.24 0.04", "C -0.95 1.24 -0.95 0.04", "C 1.24 -0.95 -0.95 0.04", "C 1.33 1.33 1.33 0.59"]}, "spin_on_all_atoms_by_element": {"HSE06": {"Be": 0.05, "C": 0.9, "Si": 0.04}, "DD-PBE0": {"Be": 0.05, "C": 0.9, "Si": 0.06}, "r²SCAN": {"Be": 0.05, "C": 0.91, "Si": 0.04}, "PBEsol": {"Be": 0.05, "C": 0.87, "Si": 0.08}}, "isotopes": {"⁹Be": {"I": "3/2", "γ/2π_MHz/T": -5.983, "Q_barn": 0.0529, "natural_abundance_percent": 100.0, "tests_on_radicals": {"with s-like spin": {"all_electron_a_in_HSE06_MHz": -180, "VASP's_error_percent": {"HSE06": 0, "r²SCAN": -8, "PBEsol": 1}}, "VASP's_error_in_b_in_HSE06_percent": -4}}, "¹³C": {"I": "1/2", "γ/2π_MHz/T": 10.708, "natural_abundance_percent": 1.07, "tests_on_radicals": {"with s-like spin": {"all_electron_a_in_HSE06_MHz": 288, "VASP's_error_percent": {"HSE06": 1, "r²SCAN": 9, "PBEsol": 5}}, "with pure p spin": {"all_electron_a_in_HSE06_MHz": 83.2, "VASP's_error_percent": {"HSE06": 5, "r²SCAN": 40, "PBEsol": 19}}, "VASP's_error_in_b_in_HSE06_percent": 3}}, "²⁹Si": {"I": "1/2", "γ/2π_MHz/T": -8.465, "natural_abundance_percent": 4.6832, "tests_on_radicals": {"with s-like spin": {"all_electron_a_in_HSE06_MHz": -416, "VASP's_error_percent": {"HSE06": 1, "r²SCAN": -5, "PBEsol": 2}}, "with pure p spin": {"all_electron_a_in_HSE06_MHz": -145, "VASP's_error_percent": {"HSE06": 3, "r²SCAN": -15, "PBEsol": 8}}, "VASP's_error_in_b_in_HSE06_percent": -1}}}, "about_the_shells": "No symmetry was imposed on the runs. The approximate point group has those of the crystal's operations that keep the nearby atoms within 0.07 Å (0.2 Å in a flexible network, if its bonds match), and the main spins and their couplings within 15%, in HSE06 or on a mesh if one was run. Spins and tensors are averaged over it, since the supercell and its k-point often have less symmetry than the defect. Where they split like nuclei by more than that, the group found is too low. A shell is the nuclei of one element that lie about as far from the defect's middle and whose principal values match within about 5% of the largest, by symmetry or by chance. Its values are their mean, and its place, neighbours and axis are those of one of them. Only the defect's own atoms, those with the most spin and the most strongly coupled are given, and none that lies nearly as close to the defect's image in the next cell. The values are for one frozen structure, whose spin can be gathered on fewer atoms than ESR finds. A real centre that hops or tunnels between like distortions shows their average, and one on another of the host's sites may differ.", "approximate_point_group": "C3v", "shells": [{"nucleus": "⁹Be", "count": 1, "role": "the defect's own", "place_Å": "0.00 0.00 0.00", "from_the_nearest_atom_with_the_most_spin_Å": 2.3, "neighbours": "3 C at 1.82 to 1.83 Å", "spin_on_each_atom": {"HSE06": 0.053, "DD-PBE0": 0.052, "r²SCAN": 0.046, "PBEsol": 0.049}, "spin_in_its_sphere_in_HSE06": {"s": -0.002, "p": 0.019}, "isotropic_a_MHz": {"DD-PBE0": 1.65, "r²SCAN": 3.53}, "axial_b_MHz": {"HSE06": -1.42, "DD-PBE0": -1.34, "r²SCAN": -1.31, "PBEsol": -1.08}, "principal_values_in_HSE06_MHz": [4.1, 4.1, -0.16], "axis_of_b_in_HSE06": "0.58 0.58 0.58", "quadrupole_coupling_eQVzz/h_MHz": {"HSE06": 1.74, "DD-PBE0": 1.7, "r²SCAN": 1.66, "PBEsol": 1.55}, "η_in_HSE06": 0.0}, {"nucleus": "¹³C", "count": 1, "role": "the one with the most spin in HSE06", "place_Å": "1.33 1.33 1.33", "neighbours": "3 Si at 1.86 Å", "spin_on_each_atom": {"HSE06": 0.586, "DD-PBE0": 0.551, "r²SCAN": 0.561, "PBEsol": 0.45}, "spin_in_its_sphere_in_HSE06": {"s": 0.021, "p": 0.301}, "isotropic_a_MHz": {"DD-PBE0": 67.5, "r²SCAN": 113}, "core's_part_of_a_in_HSE06_MHz": -60.8, "axial_b_MHz": {"HSE06": 53.2, "DD-PBE0": 50.6, "r²SCAN": 52.8, "PBEsol": 40.9}, "principal_values_in_HSE06_MHz": [183, 23.1, 23.1], "axis_of_b_in_HSE06": "0.58 0.58 0.58"}, {"nucleus": "²⁹Si", "count": 3, "place_Å": "0.12 2.32 2.32", "from_the_nearest_atom_with_the_most_spin_Å": 1.86, "neighbours": "4 C at 1.86 to 1.90 Å", "spin_on_each_atom": {"HSE06": 0.005, "DD-PBE0": 0.006, "r²SCAN": 0.003, "PBEsol": 0.009}, "spin_in_its_sphere_in_HSE06": {"s": -0.003, "p": -0.007, "d": 0.01}, "isotropic_a_MHz": {"DD-PBE0": 23.7, "r²SCAN": 25.3}, "axial_b_MHz": {"HSE06": 0.73, "DD-PBE0": 0.6, "r²SCAN": 0.65, "PBEsol": 0.22}, "principal_values_in_HSE06_MHz": [28.0, 26.1, 25.5], "axis_of_b_in_HSE06": "0.65 0.54 0.54"}, {"nucleus": "¹³C", "count": 3, "place_Å": "1.23 3.42 3.41", "from_the_nearest_atom_with_the_most_spin_Å": 2.95, "neighbours": "4 Si at 1.88 to 1.90 Å", "spin_on_each_atom": {"HSE06": 0.044, "DD-PBE0": 0.045, "r²SCAN": 0.046, "PBEsol": 0.047}, "spin_in_its_sphere_in_HSE06": {"s": 0.003, "p": 0.026}, "isotropic_a_MHz": {"DD-PBE0": 13.1, "r²SCAN": 16.7}, "core's_part_of_a_in_HSE06_MHz": -5.07, "axial_b_MHz": {"HSE06": 4.86, "DD-PBE0": 4.98, "r²SCAN": 5.14, "PBEsol": 5.03}, "principal_values_in_HSE06_MHz": [24.1, 9.61, 9.4], "axis_of_b_in_HSE06": "0.31 0.67 0.67"}, {"nucleus": "¹³C", "count": 3, "place_Å": "-0.95 1.24 -0.95", "from_the_nearest_atom_with_the_most_spin_Å": 3.22, "neighbours": "1 Be at 1.82 Å and 3 Si at 1.85 to 1.86 Å", "spin_on_each_atom": {"HSE06": 0.036, "DD-PBE0": 0.038, "r²SCAN": 0.038, "PBEsol": 0.042}, "spin_in_its_sphere_in_HSE06": {"s": 0.002, "p": 0.021}, "isotropic_a_MHz": {"DD-PBE0": 8.54, "r²SCAN": 12.3}, "core's_part_of_a_in_HSE06_MHz": -4.09, "axial_b_MHz": {"HSE06": 4.04, "DD-PBE0": 4.24, "r²SCAN": 4.35, "PBEsol": 4.53}, "principal_values_in_HSE06_MHz": [17.7, 5.61, 5.47], "axis_of_b_in_HSE06": "0.71 0.03 0.71"}, {"nucleus": "²⁹Si", "count": 3, "place_Å": "-2.02 -2.02 0.16", "from_the_nearest_atom_with_the_most_spin_Å": 4.87, "neighbours": "4 C at 1.86 to 1.90 Å", "spin_on_each_atom": {"HSE06": 0.007, "DD-PBE0": 0.008, "r²SCAN": 0.008, "PBEsol": 0.009}, "spin_in_its_sphere_in_HSE06": {"s": 0.001, "p": 0.004, "d": 0.002}, "isotropic_a_MHz": {"r²SCAN": -5.31}, "axial_b_MHz": {"HSE06": -1.62, "DD-PBE0": -1.74, "r²SCAN": -1.71, "PBEsol": -1.94}, "principal_values_in_HSE06_MHz": [-8.23, -3.47, -3.26], "axis_of_b_in_HSE06": "0.55 0.55 0.62"}, {"nucleus": "²⁹Si", "count": 3, "place_Å": "0.14 4.50 4.50", "from_the_nearest_atom_with_the_most_spin_Å": 4.64, "neighbours": "4 C at 1.88 to 1.89 Å", "spin_on_each_atom": {"HSE06": 0.005, "DD-PBE0": 0.005, "r²SCAN": 0.005, "PBEsol": 0.005}, "spin_in_its_sphere_in_HSE06": {"p": 0.002, "d": 0.001}, "isotropic_a_MHz": {"DD-PBE0": -1.99, "r²SCAN": -2.41}, "axial_b_MHz": {"HSE06": -1.05, "DD-PBE0": -1.05, "r²SCAN": -1.08, "PBEsol": -0.99}, "principal_values_in_HSE06_MHz": [-4.26, -1.23, -1.02], "axis_of_b_in_HSE06": "0.60 -0.57 -0.57"}, {"nucleus": "²⁹Si", "count": 3, "place_Å": "2.32 2.32 4.50", "from_the_nearest_atom_with_the_most_spin_Å": 3.47, "neighbours": "4 C at 1.88 to 1.89 Å", "spin_on_each_atom": {"HSE06": -0.001, "DD-PBE0": -0.001, "r²SCAN": -0.001, "PBEsol": 0.0}, "spin_in_its_sphere_in_HSE06": {"p": -0.001}, "isotropic_a_MHz": {"DD-PBE0": 3.03, "r²SCAN": 3.61}, "axial_b_MHz": {"HSE06": -0.34, "DD-PBE0": -0.3, "r²SCAN": -0.35, "PBEsol": -0.23}, "principal_values_in_HSE06_MHz": [3.48, 3.29, 2.38], "axis_of_b_in_HSE06": "0.28 0.28 0.92"}], "agreement_between_methods": {"about": "Each is against HSE06. The overlap is 1 − Σ|s − s′|/Σ(|s| + |s′|) over all atoms, and is 1 where their spins are the same. The counts and the mean are over the shells above that have a principal value of 5 MHz or more in HSE06, and the mean is of the changes' sizes, in the principal value whose axis lies nearest to that of HSE06's largest.", "DD-PBE0": {"overlap_of_the_atoms'_spins": 0.96, "shells_with_the_same_sign_of_a": "5 of 5", "same_strongest_shell": true, "mean_change_in_the_largest_principal_value_percent": 6}, "r²SCAN": {"overlap_of_the_atoms'_spins": 0.96, "shells_with_the_same_sign_of_a": "5 of 5", "same_strongest_shell": true, "mean_change_in_the_largest_principal_value_percent": 12}, "PBEsol": {"overlap_of_the_atoms'_spins": 0.86, "shells_with_the_same_sign_of_a": "5 of 5", "same_strongest_shell": true, "mean_change_in_the_largest_principal_value_percent": 19}}, "host_crystal": {"space_group": "F-43m", "primitive_cell_Å": ["2.1783 -2.1783 0.0000", "-2.1783 0.0000 -2.1783", "2.1783 2.1783 0.0000"], "supercell_matrix": [[-3, 0, 3], [-3, 0, -3], [-3, -6, -3]], "nearest_image_Å": 13.1}, "run_times": ["a rough start in PBEsol or PBEsol+U, an HSE06 relaxation, and the couplings in HSE06 and then in the three other methods, in VASP (216 atoms): 10,152 s on 16 vCPUs (AMD EPYC)."]}